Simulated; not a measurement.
{"material": "RhO₂ on CdS(0001)", "family": "metallic compounds on III–V and II–VI semiconductors", "design": {"semiconductor": "CdS", "face": "(0001)", "contact": "RhO2"}, "name": "RhO₂ on CdS(0001)", "semiconductor": "CdS", "semiconductor_face": "(0001)", "contact": "RhO2", "contact_structure": "relaxed from COD 1538934", "contact_space_group": "P4_2/mnm", "spin": "none, so any magnetic order is left out", "terminating_element": null, "segregated_element": null, "method": "Periodic cells of alternating semiconductor and contact, each with two interfaces and its own orientation of the contact, which takes the strain. The learned potential PET-MAD chose each cell's endings and arrangement. Our DFT code then relaxed all but the semiconductor's middle in r²SCAN (PAW, 480 eV). A barrier joins r²SCAN's Fermi level to the bulk's HSE06 band edges through the electrostatic potential in that middle, with spin–orbit coupling in the valence edge. It is the named face's, and the interface energy is the mean of that face's and the opposite one's. The interface energy is against the bulk semiconductor and the strained contact, whose strain energy is the learned potential's, at the chemical potentials given, which are in the middle of any range that is left free, and against the pure element for any added atoms. That with no reservoir has each cell at the potentials that favour it least, of those that the two crystals allow. A relaxation has settled once its forces are under 0.12 eV/Å and the next step promises under 0.03 eV, or once they are under 0.35 eV/Å and two steps have gained under 0.03 eV.", "check_against_measurements": {"summary": "This method failed its comparison with measurements on such contacts. Against 47 published barriers of cleanly laid contacts on III–V crystals, nearly all pure metals and two on an antimony-covered face, it was 0.30 eV off (root mean square), and 0.19 eV too low on average. The difference between two contacts on one crystal was 0.22 eV off, which is worse than the 0.17 eV of predicting none, though the difference between two semiconductors under one metal did beat that. These compounds, the ordered alloys and interface energies are unchecked. So these values are this method's, and aren't known to be a real contact's.", "properties": {}}, "notes": ["on this polar face the barrier is rough, as the potential's slope in the semiconductor's middle is followed in a straight line to the face", "every interface is clean and at 0 K; the search lets the outer 3 to 4 Å of each crystal mix, which for a reactive metal can take up most or all of the contact, as that may be only 11 Å thick", "the search is short and can miss the lowest arrangement, and the barriers have no image lowering or band bending", "the k-mesh is shifted to leave out the zone's centre, so states at a band's very edge aren't sampled; a negative barrier means that the Fermi level lies in the band, and its size is rough", "VASP supplied the band edges' small steps from the k-mesh to the true extrema, and the spin–orbit shift", "the search could add or remove outer atoms, so the element that meets the contact needn't be the one that usually ends this face", "the comparison with measurements above has no II–VI crystal; in a separate one, electron barriers on ZnS, ZnTe and CdTe were nearly 0.4 eV too low"], "caution": "Some of these results are doubtful; see the notes after them.", "electron_barrier_eV": 0.67, "hole_barrier_eV": 1.49, "hse06_band_gap_eV": 2.16, "interface_energy_J_per_m2": -0.11, "interface_energy_with_no_reservoir_J_per_m2": 1.1, "values_are": "means over the cells", "cells_without_a_result": 0, "barrier_standard_error_eV": 0.14, "barrier_standard_error_is": "from the 0.14 eV by which such a contact's cells usually scatter", "chemical_potentials_against_the_elements_eV": {"Cd": -0.81, "S": -0.81, "Rh": -1.43, "O": -0.71}, "cells": [{"contact_face": "(101)", "contact_strains_percent": [6.5, 1.3], "area_angstrom2": 105.4, "formula": "Cd49O99Rh40S52", "electron_barrier_eV": 0.67, "hole_barrier_eV": 1.49, "interface_energy_J_per_m2": -0.11, "rough_electron_barrier_at_the_opposite_face_eV": 0.93, "depth_of_the_deepest_atom_whose_bonding_differs_from_the_bulks_angstrom": 4.4, "k_mesh": [4, 4, 1], "largest_force_eV_per_angstrom": 0.101, "relaxation_settled": true, "thickest_mixed_layer_angstrom": 2.1, "contact_atoms": 139, "contact_atoms_over_3.6_angstrom_from_the_semiconductors": 71, "structure_from_the_learned_potential": {"lattice_angstrom": [[-2.085, 10.835, 0.0], [-8.341, -7.223, 0.0], [3.94, -0.947, 37.414]], "species": ["O", "O", "O", "O", "O", "O", "O", "O", "Rh", "Rh", "Rh", "Rh", "Rh", "Rh", "Rh", "Rh", "O", "O", "O", "O", "O", "O", "O", "O", "O", "O", "O", "O", "O", "O", "S", "O", "S", "Cd", "Cd", "Cd", "Cd", "Cd", "Cd", "Cd", "O", "S", "O", "S", "S", "S", "S", "S", "S", "Cd", "Cd", "Cd", "Cd", "Cd", "Cd", "S", "Cd", "S", "S", "S", "S", "S", "S", "S", "Cd", "Cd", "Cd", "Cd", "Cd", "Cd", "Cd", "S", "S", "S", "S", "S", "S", "S", "Cd", "Cd", "Cd", "Cd", "Cd", "Cd", "Cd", "S", "S", "S", "S", "S", "S", "S", "Cd", "Cd", "Cd", "Cd", "Cd", "Cd", "Cd", "S", "S", "S", "S", "S", "S", "S", "Cd", "Cd", "Cd", "Cd", "Cd", "Cd", "Cd", "S", "S", "S", "S", "S", "S", "S", "Cd", "Cd", "Cd", "Cd", "Cd", "Cd", "Cd", "O", "O", "O", "O", "S", "S", "S", "S", "O", "S", "O", "O", "O", "O", "O", "O", "S", "O", "S", "O", "O", "O", "O", "O", "O", "Rh", "Rh", "Rh", "Rh", "Rh", "Rh", "Rh", "Rh", "O", "O", "O", "O", "O", "O", "O", "O", "O", "O", "O", "O", "O", "O", "O", "O", "Rh", "Rh", "Rh", "Rh", "Rh", "Rh", "Rh", "Rh", "O", "O", "O", "O", "O", "O", "O", "O", "O", "O", "O", "O", "O", "O", "O", "O", "Rh", "Rh", "Rh", "Rh", "Rh", "Rh", "Rh", "Rh", "O", "O", "O", "O", "O", "O", "O", "O", "O", "O", "O", "O", "O", "O", "O", "O", "Rh", "Rh", "Rh", "Rh", "Rh", "Rh", "Rh", "Rh", "O", "O", "O", "O", "O", "O", "O", "O"], "cartesian_positions_angstrom": [[-5.332, 0.914, -14.86], [-1.845, 4.29, -14.863], [-1.711, 7.212, -14.82], [-0.666, 1.733, -14.807], [-6.563, 3.455, -14.85], [-6.422, 6.278, -14.797], [-5.549, -1.919, -14.736], [-2.966, 9.771, -14.744], [-2.97, 5.793, -14.212], [-8.462, -3.717, -14.214], [-6.645, -0.289, -14.169], [-7.758, 4.908, -14.238], [-3.838, -2.721, -14.159], [-9.503, 1.852, -14.18], [-2.082, 0.458, -14.11], [-4.842, 2.708, -14.141], [-9.037, 3.636, -13.638], [-4.211, 7.246, -13.488], [-3.18, 1.951, -13.492], [-7.886, 1.054, -13.478], [-6.848, -4.487, -13.474], [-3.244, -0.963, -13.412], [-7.952, -1.81, -13.349], [-4.171, 4.468, -13.37], [-1.912, 5.879, -12.385], [-6.871, 4.69, -12.431], [-5.785, 0.383, -12.304], [-4.414, -2.902, -12.193], [-10.019, 1.761, -12.217], [-1.606, 0.504, -12.115], [-5.769, 2.005, -12.143], [-8.999, -3.454, -12.098], [-8.895, -1.893, -12.079], [-3.75, 8.851, -12.04], [-5.124, 5.933, -11.968], [-9.995, 3.963, -11.608], [-6.29, -3.714, -11.486], [-2.493, 2.449, -11.43], [-4.172, -0.827, -11.365], [-8.307, 0.934, -11.259], [-4.732, 2.269, -11.08], [-7.703, 4.64, -11.013], [-4.152, 7.222, -10.441], [-2.122, 3.522, -9.064], [-6.382, -3.468, -8.924], [-0.017, 0.017, -8.96], [-4.116, -0.106, -8.964], [-8.362, 0.107, -8.924], [-4.192, 7.185, -8.816], [-4.165, 2.366, -8.086], [-6.456, 6.048, -8.042], [-2.047, 5.906, -8.103], [-8.404, -4.825, -8.062], [-6.274, -1.097, -8.039], [-8.365, 2.53, -8.015], [-6.222, 3.635, -8.555], [-2.018, -1.174, -8.023], [-8.341, -4.816, -5.5], [-2.085, 6.019, -5.5], [-6.256, -1.204, -5.5], [-8.341, 2.408, -5.5], [-2.085, -1.204, -5.5], [-4.17, 2.408, -5.5], [-6.256, 6.019, -5.5], [-6.256, -3.612, -4.666], [-8.341, 0.0, -4.666], [-4.17, 0.0, -4.666], [-6.256, 3.612, -4.666], [0.0, 0.0, -4.666], [-2.085, 3.612, -4.666], [-4.17, 7.223, -4.666], [-6.256, -3.612, -2.112], [-8.341, 0.0, -2.112], [-4.17, 0.0, -2.112], [-6.256, 3.612, -2.112], [0.0, 0.0, -2.112], [-2.085, 3.612, -2.112], [-4.17, 7.223, -2.112], [-8.341, -4.816, -1.277], [-2.085, 6.019, -1.277], [-6.256, -1.204, -1.277], [-8.341, 2.408, -1.277], [-2.085, -1.204, -1.277], [-4.17, 2.408, -1.277], [-6.256, 6.019, -1.277], [-8.341, -4.816, 1.277], [-2.085, 6.019, 1.277], [-6.256, -1.204, 1.277], [-8.341, 2.408, 1.277], [-2.085, -1.204, 1.277], [-4.17, 2.408, 1.277], [-6.256, 6.019, 1.277], [-6.256, -3.612, 2.112], [-8.341, 0.0, 2.112], [-4.17, 0.0, 2.112], [-6.256, 3.612, 2.112], [0.0, 0.0, 2.112], [-2.085, 3.612, 2.112], [-4.17, 7.223, 2.112], [-6.256, -3.612, 4.666], [-8.341, 0.0, 4.666], [-4.17, 0.0, 4.666], [-6.256, 3.612, 4.666], [0.0, 0.0, 4.666], [-2.085, 3.612, 4.666], [-4.17, 7.223, 4.666], [-8.341, -4.816, 5.5], [-2.085, 6.019, 5.5], [-6.256, -1.204, 5.5], [-8.341, 2.408, 5.5], [-2.085, -1.204, 5.5], [-4.17, 2.408, 5.5], [-6.256, 6.019, 5.5], [-6.104, -0.824, 7.908], [-2.221, -1.079, 7.973], [-8.219, -4.947, 8.06], [-6.243, 6.089, 8.085], [-2.151, 5.926, 8.057], [-8.399, 2.385, 8.133], [-4.146, 2.296, 8.163], [-6.232, 3.609, 8.399], [-8.361, -0.129, 8.705], [-6.292, -3.287, 8.562], [-4.087, -0.142, 9.402], [-2.017, 3.421, 8.834], [-4.11, 7.381, 8.727], [-0.152, -0.117, 9.05], [-4.906, -2.276, 10.241], [-7.761, -2.16, 9.988], [-2.706, 8.717, 10.231], [-2.228, 1.092, 10.748], [-8.797, -2.87, 10.823], [-4.822, -3.294, 11.354], [-8.578, 4.6, 11.338], [-2.278, 8.092, 11.549], [-9.968, 3.95, 11.496], [-3.842, 4.981, 11.621], [-5.406, 7.555, 11.698], [-9.148, 1.293, 11.674], [-5.333, 4.695, 11.707], [-9.213, -1.74, 11.756], [-8.127, -3.979, 11.606], [-3.658, -0.432, 11.896], [-5.711, 1.749, 12.028], [-3.09, 3.687, 11.937], [-2.59, 0.698, 12.154], [-6.332, 0.366, 12.515], [-5.605, -2.676, 12.59], [-3.092, 8.898, 12.676], [-8.147, 5.203, 12.69], [-6.816, 2.672, 12.743], [-3.491, 5.826, 12.932], [-3.833, 2.22, 13.251], [-0.568, 0.011, 13.304], [-7.171, -4.021, 13.44], [-4.966, -0.88, 13.472], [-8.219, 1.304, 13.514], [-4.536, 7.542, 13.535], [-6.3, 4.521, 13.54], [-1.578, 5.286, 13.639], [-8.565, -5.309, 13.975], [-9.587, -0.004, 14.096], [-8.132, -2.45, 14.118], [-5.966, 6.366, 14.127], [-9.244, 2.877, 14.098], [-3.402, -1.733, 14.168], [-4.695, 3.766, 14.211], [-4.426, 0.749, 14.347], [-7.216, 4.476, 15.254], [-6.077, -0.966, 15.152], [-1.479, -0.016, 15.102], [-2.423, 5.333, 15.37], [-7.328, 1.583, 15.241], [-6.316, -3.823, 15.232], [-3.689, 7.846, 15.297], [-2.545, 2.724, 14.994], [-8.506, 3.106, 15.92], [-7.396, -2.287, 15.918], [-2.699, -1.425, 15.947], [-3.799, 4.023, 15.933], [-0.956, 1.808, 15.813], [-1.949, 7.167, 15.966], [-5.584, 0.823, 15.942], [-6.676, 6.288, 15.956], [-9.814, 1.79, 16.588], [-8.767, -3.595, 16.542], [-4.06, -2.721, 16.607], [-5.098, 2.666, 16.588], [-9.653, 4.638, 16.535], [-8.535, -0.753, 16.58], [-3.881, 0.062, 16.634], [-4.948, 5.553, 16.607], [-7.504, 6.261, 17.725], [-6.454, 0.818, 17.712], [-1.799, 1.764, 17.617], [-2.781, 7.138, 17.752], [-7.695, 3.395, 17.697], [-6.608, -2.001, 17.712], [-1.913, -1.102, 17.716], [-3.006, 4.287, 17.717], [-8.838, 4.925, 18.334], [-7.769, -0.497, 18.381], [-3.07, 0.409, 18.363], [-4.139, 5.824, 18.39], [-1.263, 3.574, 18.334], [-2.293, 8.976, 18.387], [-5.96, 2.647, 18.36], [-4.892, -2.741, 18.395], [-10.147, 3.596, 19.004], [-9.106, -1.822, 19.028], [-4.383, -0.917, 19.059], [-5.493, 4.494, 19.006], [-7.872, -4.379, 18.984], [-8.907, 1.023, 19.044], [-4.216, 1.931, 19.004], [-5.256, 7.352, 19.061], [-5.736, -2.773, 20.162], [-6.793, 2.601, 20.156], [-2.081, 3.534, 20.13], [-3.129, 8.948, 20.182], [-8.051, 5.175, 20.126], [-6.994, -0.228, 20.175], [-2.268, 0.706, 20.127], [-3.346, 6.096, 20.178], [-7.07, -4.128, 20.78], [-8.137, 1.304, 20.851], [-3.415, 2.217, 20.78], [-4.461, 7.635, 20.867], [-1.613, 5.37, 20.827], [-2.63, 10.806, 20.787], [-6.321, 4.432, 20.788], [-5.258, -0.933, 20.832], [-8.406, -5.4, 21.401], [-9.497, -0.006, 21.478], [-4.779, 0.913, 21.427], [-5.838, 6.265, 21.442], [-8.212, -2.601, 21.478], [-9.26, 2.85, 21.471], [-4.551, 3.775, 21.384], [-3.534, -1.7, 21.544]]}, "structure_relaxed_in_r2scan": {"lattice_angstrom": [[-2.085, 10.835, 0.0], [-8.341, -7.223, 0.0], [3.96, -0.979, 37.471]], "species": ["O", "O", "O", "O", "O", "O", "O", "O", "Rh", "Rh", "Rh", "Rh", "Rh", "Rh", "Rh", "Rh", "O", "O", "O", "O", "O", "O", "O", "O", "O", "O", "O", "O", "O", "O", "S", "O", "S", "Cd", "Cd", "Cd", "Cd", "Cd", "Cd", "Cd", "O", "S", "O", "S", "S", "S", "S", "S", "S", "Cd", "Cd", "Cd", "Cd", "Cd", "Cd", "S", "Cd", "S", "S", "S", "S", "S", "S", "S", "Cd", "Cd", "Cd", "Cd", "Cd", "Cd", "Cd", "S", "S", "S", "S", "S", "S", "S", "Cd", "Cd", "Cd", "Cd", "Cd", "Cd", "Cd", "S", "S", "S", "S", "S", "S", "S", "Cd", "Cd", "Cd", "Cd", "Cd", "Cd", "Cd", "S", "S", "S", "S", "S", "S", "S", "Cd", "Cd", "Cd", "Cd", "Cd", "Cd", "Cd", "S", "S", "S", "S", "S", "S", "S", "Cd", "Cd", "Cd", "Cd", "Cd", "Cd", "Cd", "O", "O", "O", "O", "S", "S", "S", "S", "O", "S", "O", "O", "O", "O", "O", "O", "S", "O", "S", "O", "O", "O", "O", "O", "O", "Rh", "Rh", "Rh", "Rh", "Rh", "Rh", "Rh", "Rh", "O", "O", "O", "O", "O", "O", "O", "O", "O", "O", "O", "O", "O", "O", "O", "O", "Rh", "Rh", "Rh", "Rh", "Rh", "Rh", "Rh", "Rh", "O", "O", "O", "O", "O", "O", "O", "O", "O", "O", "O", "O", "O", "O", "O", "O", "Rh", "Rh", "Rh", "Rh", "Rh", "Rh", "Rh", "Rh", "O", "O", "O", "O", "O", "O", "O", "O", "O", "O", "O", "O", "O", "O", "O", "O", "Rh", "Rh", "Rh", "Rh", "Rh", "Rh", "Rh", "Rh", "O", "O", "O", "O", "O", "O", "O", "O"], "cartesian_positions_angstrom": [[-5.441, 0.969, -14.947], [-1.824, 4.361, -14.926], [-1.79, 7.256, -14.878], [-0.751, 1.758, -14.871], [-6.557, 3.51, -14.909], [-6.505, 6.319, -14.865], [-5.531, -1.861, -14.805], [-2.955, 9.827, -14.807], [-3.0, 5.804, -14.241], [-8.496, -3.712, -14.25], [-6.674, -0.289, -14.186], [-7.785, 4.919, -14.265], [-3.875, -2.726, -14.177], [-9.513, 1.856, -14.196], [-2.122, 0.441, -14.121], [-4.871, 2.703, -14.169], [-9.014, 3.618, -13.642], [-4.25, 7.221, -13.487], [-3.254, 1.88, -13.49], [-7.952, 0.995, -13.48], [-6.908, -4.516, -13.476], [-3.247, -0.997, -13.42], [-7.956, -1.84, -13.346], [-4.154, 4.434, -13.375], [-1.905, 5.959, -12.434], [-6.877, 4.702, -12.481], [-5.789, 0.397, -12.342], [-4.467, -2.902, -12.231], [-10.034, 1.8, -12.225], [-1.633, 0.495, -12.128], [-5.791, 2.023, -12.183], [-9.14, -3.469, -12.205], [-8.936, -1.919, -12.108], [-3.753, 8.83, -12.048], [-5.112, 5.893, -11.956], [-10.011, 4.025, -11.653], [-6.312, -3.755, -11.496], [-2.537, 2.427, -11.443], [-4.196, -0.821, -11.399], [-8.343, 0.941, -11.264], [-4.784, 2.3, -11.095], [-7.692, 4.598, -11.052], [-4.198, 7.231, -10.445], [-2.112, 3.513, -9.083], [-6.372, -3.476, -8.941], [-0.0, 0.018, -8.968], [-4.108, -0.116, -8.988], [-8.346, 0.106, -8.932], [-4.185, 7.186, -8.815], [-4.15, 2.355, -8.086], [-6.432, 6.043, -8.048], [-2.042, 5.906, -8.113], [-8.393, -4.829, -8.065], [-6.259, -1.106, -8.042], [-8.35, 2.529, -8.017], [-6.202, 3.631, -8.52], [-2.003, -1.174, -8.025], [-8.341, -4.816, -5.5], [-2.085, 6.019, -5.5], [-6.256, -1.204, -5.5], [-8.341, 2.408, -5.5], [-2.085, -1.204, -5.5], [-4.17, 2.408, -5.5], [-6.256, 6.019, -5.5], [-6.256, -3.612, -4.666], [-8.341, 0.0, -4.666], [-4.17, 0.0, -4.666], [-6.256, 3.612, -4.666], [0.0, 0.0, -4.666], [-2.085, 3.612, -4.666], [-4.17, 7.223, -4.666], [-6.256, -3.612, -2.112], [-8.341, 0.0, -2.112], [-4.17, 0.0, -2.112], [-6.256, 3.612, -2.112], [0.0, 0.0, -2.112], [-2.085, 3.612, -2.112], [-4.17, 7.223, -2.112], [-8.341, -4.816, -1.277], [-2.085, 6.019, -1.277], [-6.256, -1.204, -1.277], [-8.341, 2.408, -1.277], [-2.085, -1.204, -1.277], [-4.17, 2.408, -1.277], [-6.256, 6.019, -1.277], [-8.341, -4.816, 1.277], [-2.085, 6.019, 1.277], [-6.256, -1.204, 1.277], [-8.341, 2.408, 1.277], [-2.085, -1.204, 1.277], [-4.17, 2.408, 1.277], [-6.256, 6.019, 1.277], [-6.256, -3.612, 2.112], [-8.341, 0.0, 2.112], [-4.17, 0.0, 2.112], [-6.256, 3.612, 2.112], [0.0, 0.0, 2.112], [-2.085, 3.612, 2.112], [-4.17, 7.223, 2.112], [-6.256, -3.612, 4.666], [-8.341, 0.0, 4.666], [-4.17, 0.0, 4.666], [-6.256, 3.612, 4.666], [0.0, 0.0, 4.666], [-2.085, 3.612, 4.666], [-4.17, 7.223, 4.666], [-8.341, -4.816, 5.5], [-2.085, 6.019, 5.5], [-6.256, -1.204, 5.5], [-8.341, 2.408, 5.5], [-2.085, -1.204, 5.5], [-4.17, 2.408, 5.5], [-6.256, 6.019, 5.5], [-6.106, -0.812, 7.91], [-2.221, -1.073, 7.974], [-8.225, -4.922, 8.052], [-6.232, 6.092, 8.092], [-2.146, 5.951, 8.063], [-8.394, 2.403, 8.139], [-4.144, 2.327, 8.183], [-6.239, 3.623, 8.486], [-8.354, -0.114, 8.718], [-6.273, -3.284, 8.561], [-4.082, -0.132, 9.412], [-2.021, 3.45, 8.901], [-4.112, 7.395, 8.786], [-0.155, -0.093, 9.057], [-4.892, -2.269, 10.227], [-7.719, -2.194, 10.015], [-2.709, 8.702, 10.241], [-2.22, 1.088, 10.748], [-8.788, -2.859, 10.839], [-4.84, -3.289, 11.343], [-8.57, 4.528, 11.322], [-2.284, 8.095, 11.567], [-9.988, 3.958, 11.492], [-3.819, 4.982, 11.629], [-5.423, 7.529, 11.688], [-9.162, 1.31, 11.681], [-5.308, 4.684, 11.686], [-9.184, -1.714, 11.757], [-8.211, -4.008, 11.637], [-3.63, -0.454, 11.899], [-5.704, 1.76, 12.039], [-3.054, 3.703, 11.992], [-2.586, 0.695, 12.155], [-6.332, 0.37, 12.512], [-5.613, -2.683, 12.579], [-3.1, 8.898, 12.688], [-8.125, 5.181, 12.658], [-6.832, 2.687, 12.719], [-3.503, 5.845, 12.92], [-3.834, 2.209, 13.263], [-0.6, 0.008, 13.305], [-7.178, -4.047, 13.438], [-4.982, -0.88, 13.473], [-8.209, 1.297, 13.509], [-4.547, 7.542, 13.525], [-6.305, 4.516, 13.515], [-1.585, 5.292, 13.631], [-8.538, -5.337, 14.008], [-9.566, -0.017, 14.104], [-8.12, -2.457, 14.1], [-5.922, 6.328, 14.154], [-9.266, 2.848, 14.109], [-3.477, -1.793, 14.217], [-4.748, 3.716, 14.253], [-4.416, 0.735, 14.379], [-7.281, 4.498, 15.213], [-6.135, -0.942, 15.121], [-1.524, -0.014, 15.082], [-2.489, 5.352, 15.334], [-7.289, 1.621, 15.214], [-6.27, -3.784, 15.195], [-3.651, 7.899, 15.258], [-2.537, 2.729, 14.982], [-8.5, 3.095, 15.913], [-7.392, -2.3, 15.908], [-2.702, -1.432, 15.939], [-3.816, 4.003, 15.934], [-0.969, 1.798, 15.813], [-1.96, 7.15, 15.961], [-5.593, 0.812, 15.947], [-6.688, 6.273, 15.951], [-9.759, 1.738, 16.613], [-8.721, -3.649, 16.568], [-4.0, -2.778, 16.652], [-5.05, 2.61, 16.636], [-9.69, 4.566, 16.568], [-8.571, -0.825, 16.607], [-3.925, 0.001, 16.662], [-4.999, 5.468, 16.651], [-7.572, 6.284, 17.692], [-6.533, 0.845, 17.692], [-1.857, 1.78, 17.588], [-2.851, 7.158, 17.723], [-7.665, 3.436, 17.668], [-6.569, -1.956, 17.683], [-1.872, -1.051, 17.666], [-2.97, 4.332, 17.687], [-8.84, 4.91, 18.339], [-7.771, -0.517, 18.39], [-3.074, 0.392, 18.363], [-4.145, 5.803, 18.401], [-1.269, 3.555, 18.341], [-2.304, 8.961, 18.385], [-5.977, 2.628, 18.374], [-4.899, -2.756, 18.403], [-10.084, 3.535, 19.051], [-9.051, -1.883, 19.073], [-4.323, -0.976, 19.105], [-5.44, 4.432, 19.059], [-7.914, -4.456, 19.027], [-8.96, 0.936, 19.09], [-4.262, 1.851, 19.047], [-5.303, 7.267, 19.113], [-5.801, -2.752, 20.145], [-6.878, 2.619, 20.138], [-2.148, 3.55, 20.112], [-3.206, 8.975, 20.152], [-8.009, 5.223, 20.105], [-6.962, -0.189, 20.16], [-2.224, 0.756, 20.093], [-3.308, 6.136, 20.16], [-7.073, -4.151, 20.798], [-8.15, 1.272, 20.87], [-3.422, 2.19, 20.793], [-4.47, 7.613, 20.881], [-1.615, 5.344, 20.841], [-2.637, 10.784, 20.796], [-6.331, 4.403, 20.807], [-5.257, -0.954, 20.849], [-8.348, -5.464, 21.452], [-9.438, -0.081, 21.541], [-4.718, 0.846, 21.484], [-5.773, 6.194, 21.499], [-8.263, -2.691, 21.527], [-9.317, 2.751, 21.529], [-4.597, 3.69, 21.432], [-3.582, -1.787, 21.602]]}}], "notes_on_the_results": {"notes": ["in its cell the two crystals have mixed, so the interface isn't abrupt: the barrier there is that of the mixed layer found, and not of the contact's own crystal and face, and the interface energy includes the heat of that reaction, as far as this thin cell and short search let it go", "the search could add or remove atoms at the chemical potentials given, as if from a reservoir, and the interface energy includes what that gained; had the two crystals been their only source, with pure elements left over, the same cells would give 1.10 J/m², or less if those elements reacted in turn", "the calculated gap is 0.2 to 0.4 eV narrower than the measured one"]}, "run_times": ["structure search with the learned potential PET-MAD, 3 runs (222 to 240 atoms): 1,337 to 1,611 s each on 16 vCPUs (AMD EPYC).", "r²SCAN relaxation in our DFT code (240 atoms): 1,196 s on 16 vCPUs (AMD EPYC).", "r²SCAN single point in our DFT code (240 atoms): 3,094 s on 60 vCPUs (Intel Xeon)."]}